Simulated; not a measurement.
{"formula": "C5H7O2Tl", "space_group": "Iba2", "property": "spontaneous polarisation and its reversal", "method": {"name": "r²SCAN+rVV10, by the Berry phase along a path from a relaxed non-polar structure, at 0 K", "program": "The DFT code, with our own scripts for that structure, the path, the branch and the barrier", "known_error": "In our only test against measurement of a route that moves protons, the tilting of thiourea's molecules, the polarisation was 1.9 times the measured one, and in ice a route that passes them between molecules gave one opposite to the molecules' own dipoles."}, "notes": ["The polarisation is the change from the reference, a non-polar structure halfway to the reversed crystal, on the one branch that the Berry phase follows over 8 points of a path from there to the crystal, which are interpolated and not relaxed. It is the charge that this route carries, and one that moves other atoms, or turns whole molecules, can give another size or the opposite sign.", "Protons move on this route. One that turns whole molecules or groups right over isn't tried, and may be far easier, with a polarisation of another size or the opposite sign.", "The reference was relaxed with its symmetry held, and is given with its own axes, origin and order of sites.", "The ideal field comes from the path's steepest slope of the energy against the polarisation, with the whole crystal turning over at once. Real crystals switch at far lower fields, by moving the walls between domains, if they don't break down first.", "Of six far references that were found, DFT was given only the nearest two.", "References were sought only in the crystal's primitive cell. An antipolar order that needs a larger cell wasn't tried, and could lie far lower, even below the crystal.", "The values leave out spin–orbit coupling.", "The remaining notes are on the crystal's structure and ground state.", "The gap in r²SCAN+rVV10 is typically 20 to 30% too narrow, by our tests."], "caution": "Some of these results are doubtful; see the notes after them.", "structure": {"cell": {"a": 10.941, "b": 20.308, "c": 5.34}, "sites": [["Tl", "8c", 0.1159, 0.2393, 0], ["H", "8c", 0.0086, 0.4276, 0.4585], ["H", "8c", 0.0136, 0.1075, 0.6442], ["H", "8c", 0.0859, 0.0334, 0.5462], ["H", "8c", 0.1126, 0.3941, 0.2443], ["H", "8c", 0.1496, 0.4684, 0.4063], ["H", "8c", 0.1347, 0.0754, 0.822], ["H", "8c", 0.2238, 0.0439, 0.2373], ["C", "8c", 0.1009, 0.0816, 0.6306], ["C", "8c", 0.1059, 0.4203, 0.4219], ["C", "8c", 0.1595, 0.3777, 0.625], ["C", "8c", 0.1912, 0.123, 0.4869], ["C", "8c", 0.2504, 0.4058, 0.7798], ["O", "8c", 0.1188, 0.3198, 0.6413], ["O", "8c", 0.2088, 0.1809, 0.5683]], "relaxed_in": "r²SCAN+rVV10", "starting_structure": "a measured one from the Crystallography Open Database"}, "values": {"spontaneous_polarisation_μC_per_cm2": 12.7, "switching_barrier_upper_bound_meV_per_atom": 12.2, "polar_well_depth_upper_bound_meV_per_atom": 2.0, "ideal_switching_field_upper_bound_MV_per_cm": 76.3, "its_components_along_the_axes_μC_per_cm2": {"c": -12.7}, "quanta_between_branches_μC_per_cm2": {"c": 14.4}, "shifts_along_the_polarisation_Å": {"Tl": 0.56, "H1": 0.13, "H2": 0.45, "H3": 0.53, "H4": 0.29, "H5": 0.84, "H6": 0.48, "H7": 0.63, "C1": 0.45, "C2": 0.39, "C3": 0.22, "C4": 0.3, "C5": 0.4, "O1": -0.08, "O2": 0.08}, "reference_band_gap_eV": 2.6, "reference_energy_above_the_crystal_meV_per_atom": 2.0, "reference_structure": {"space_group": "Ibca", "cell": {"a": 5.132, "b": 11.161, "c": 20.553}, "sites": [["Tl", "8d", 0.25, 0.1252, 0], ["H", "8e", 0, 0.25, 0.2124], ["H", "16f", 0.0571, 0.138, 0.8283], ["H", "16f", 0.1271, 0.0112, 0.3492], ["H", "16f", 0.2098, 0.0951, 0.2783], ["C", "8e", 0, 0.25, 0.1597], ["C", "16f", 0.1404, 0.101, 0.3283], ["C", "16f", 0.1881, 0.1773, 0.629], ["O", "16f", 0.2294, 0.1722, 0.5684]]}}, "ground_state": {"method": "r²SCAN+rVV10", "program": "dft", "energy_above_hull_meV_per_atom": 131, "magnetic_order": "none"}, "notes_on_the_results": {"notes": ["The shifts of the crystal's sites run from the reference to the crystal, and are measured from the mean of the O atoms. The largest shift in any direction is 1.04 Å, of H.", "The path has a hump, 43% of the way from the crystal to the reference. It may be far smaller or absent on a better path, and another route could be easier. Without the hump, the barrier would be the reference's own height.", "The path has a gap at every point that was calculated.", "Another reference, in space group Ibam, lies 574 meV per atom above the crystal. It gives no polarisation, since it has no gap, or one under 0.15 eV, in r²SCAN+rVV10 (whose gaps are usually too narrow).", "The search went on to far references, which take a large shear, or a shift of over 1.2 Å for some atom or 0.56 Å as a root mean square, but any that DFT was given couldn't be relaxed, or changed too far as it relaxed.", "The remaining notes are on the crystal's structure and ground state.", "Its volume ends 6% smaller than in the measured structure from which it began. The calculation leaves out thermal and zero-point expansion."]}, "run_times": {"this_property": ["r²SCAN+rVV10 relaxation, 16 runs (60 atoms): from 13 s (40 k-points, 2 steps) to 60 s (24 k-points, 27 steps) on 16 vCPUs (AMD EPYC), summing to 8.3 min.", "r²SCAN+rVV10 single point with band energies, 2 runs (60 atoms, 24 k-points): 10 s (bands at 10 k-points) and 18 s (bands at 45 k-points) on 16 vCPUs (AMD EPYC).", "r²SCAN+rVV10 single point with Berry-phase polarisation, 8 runs (60 atoms, 108 k-points): 19 to 32 s each on 16 vCPUs, summing to 3.4 min.", "The learned potential PET-OMat, screening of polarisation-switching paths (60 atoms, 6 paths): 86 s on 4 vCPUs (Intel Xeon).", "r²SCAN+rVV10 relaxation, unconverged (60 atoms, 24 k-points, 30 steps): 72 s on 16 vCPUs (AMD EPYC).", "Together these used 3.6 vCPU-hours."]}}